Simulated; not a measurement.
{"formula": "La2Rh2Sn3", "space_group": "C2/m", "property": "optical response and colour of a metal", "method": {"name": "r²SCAN", "program": "dft", "known_error": "In our tests on 21 metals, its reflectance near 633 nm missed the measured one by 4 percentage points in the median, but by 19 to 28 in copper, TiN and AuAl₂, and in an earlier test by 38 in VN."}, "notes": ["The spectrum is that of independent particles, without local fields or spin–orbit coupling. The free electrons' damping isn't calculated, but taken as 0.1 eV. The transitions between bands are smeared by 0.1 eV, and their lifetimes, which would smooth peaks and dips, are left out.", "A reflectance is a flat surface's at normal incidence, and the colour is that of its mirror reflection in daylight. They and ε are means over polarisations. The film is free-standing and has that mean ε, and the sunlight is AM1.5G. The sphere is far smaller than the wavelength, and a value for a range is a mean over photon energy.", "r²SCAN misplaces the f levels of La, so the transitions from or to them are unreliable.", "The lowest plasmon is taken as the first energy at which ε₁ rises through zero with an ε₂ under 2, or under 5 if that zero is sharp. The strongest peak of energy loss can lie far higher. Over 8 eV ε₁ often grazes zero, so the plasmon can be many eV wide, and another zero could have counted. Its energy hasn't been tested against measurement."], "structure": {"cell": {"a": 10.875, "b": 4.46, "c": 7.485, "beta": 115}, "sites": [["La", "4i", 0.354, 0, 0.2105], ["Rh", "4i", 0.3637, 0, 0.7819], ["Sn", "2a", 0, 0, 0], ["Sn", "4i", 0.1302, 0, 0.4465]], "relaxed_in": "r²SCAN", "starting_structure": "a calculated one from the Alexandria database"}, "values": {"unscreened_plasma_energy_of_free_electrons_eV": 3.51, "least_unscreened_plasma_energy_over_polarisations_eV": 2.91, "polarisation_of_plasmon_and_onset": "in the direction in which the crystal conducts best", "lowest_plasmon_eV": 13.14, "interband_onset_eV": null, "reflectance_percent": {"450 nm": 47, "550 nm": 51, "633 nm": 51, "650 nm": 51}, "permittivity_at_633_nm": {"ε1": 2.6, "ε2": 20}, "interband_ε2": {"0.5 eV": 55, "0.75 eV": 44, "1 eV": 33, "1.25 eV": 25, "1.5 eV": 19, "2 eV": 20, "3 eV": 12, "5 eV": 9.7}, "colour_CIELAB": {"L*": 77, "a*": -1, "b*": 5, "C*": 5}, "sunlight_absorbed_by_an_opaque_piece_percent": 45, "daylight_through_a_10_nm_film_percent": 25, "width_of_hyperbolic_range_eV": 0.0, "absorption_of_a_small_sphere_in_water_um2_per_um3": {"400 to 700 nm": 16, "700 to 1350 nm": 6.2}, "mean_interband_ε2_from_800_to_2500_nm": 34}, "ground_state": {"method": "r²SCAN", "program": "dft", "energy_above_hull_meV_per_atom": 105, "magnetic_order": "none"}, "notes_on_the_results": {"notes": ["The free electrons' plasma energy is 3.51 eV (4.3 at 31° from a, 3.2 at 56° from c and 2.9 along b). The plasmon is given for light polarised in the direction in which the crystal conducts best. That polarisation's ε₁ first rises through zero at 1.86 eV, but with an ε₂ of 15 that is too damped to count as a plasmon. The lowest zero that is sharp, or has little loss, is the plasmon at 13.14 eV.", "For light polarised in the direction in which the crystal conducts best, the ε₂ of the transitions between bands is already over 1 at 0.3 eV, the lowest energy that is looked at, so no onset is given. A clear window, in which it stays under 1 just above the plasmon, is looked for only where the plasmon lies under 5 eV.", "At 633 nm, by axis, ε is 0.11 + 19i at 15° from c, 3.3 + 20i along b and 4.5 + 21i at 40° from a. Depending on the polarisation, the reflectance runs from 45 to 57%, a contrast of 11 points by the unrounded values.", "The absorption of a small sphere of it in water has no strong, clear peak between 0.5 and 5 eV, but rises to 55 μm² per μm³ by 5 eV. The sphere's plasmon needs ε₁ near −3.5 and a small ε₂.", "From 1.97 eV to 3.51 eV, ε₁ is negative for one polarisation and positive for another, and that is the widest of several such stretches. But to count as hyperbolic it has to be larger in size than ε₂ in both, and no such range is 0.05 eV wide. Within that stretch it comes nearest at 2.92 eV, where ε is −3.7 + 13i at 48° from a and 2.9 + 12i at 23° from c."]}, "run_times": {"this_property": ["r²SCAN single point with independent-particle optics (7 atoms, 400 k-points, 200-point k-mesh for the optics, 131 bands, k·p interpolation between the k-points): 2.0 min on 4 vCPUs (AMD EPYC)."]}}